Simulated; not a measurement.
{"formula": "Cs2GdErTe4", "space_group": "P-3m1", "property": "relaxed structure and formation energy", "method": {"name": "r²SCAN+rVV10", "program": "our DFT code"}, "notes": ["A learned potential took the relaxation's first steps, and DFT finished it. No distortion of lower symmetry was looked for, except any that an order of spins or orbitals brings, so the crystal may be unstable against one.", "The hull is built from a list of measured and predicted phases of these elements, in the same method. Most of those were relaxed by a learned potential and then loosely by DFT, which in a few left the potential's cell as it was.", "A label such as Te1 counts that element's sites, in the structure's order.", "Our list of phases has no other structure of this formula, so none was compared.", "Er is calculated as trivalent, with its 4f electrons held in the core, so their moment and levels are left out. Its PAW file is pslibrary's, regenerated with an added f projector that was set by agreement with VASP.", "Holding 4f in the core leaves false steps in formation energy from one lanthanide to the next. The energy above the hull mostly cancels these steps. A frozen 4f shell overstates the lanthanides' contraction. In our r²SCAN tests against measured cells, insulators' volumes were typically 2% too large with Pr or Nd and 1 to 2% too small with Dy to Tm, against 0.5% too large with Y, La or Lu.", "The gap in r²SCAN+rVV10 is typically 20 to 30% too narrow, by our tests.", "r²SCAN+rVV10 can choose the wrong magnetic order, or give one to a crystal that really has none."], "structure": {"cell": {"a": 4.496, "c": 17.688}, "sites": [["Cs", "2d", "1/3", "2/3", 0.2518], ["Gd", "1a", 0, 0, 0], ["Er", "1b", 0, 0, 0.5], ["Te", "2d", "1/3", "2/3", 0.594], ["Te", "2d", "1/3", "2/3", 0.9023]], "relaxed_in": "r²SCAN+rVV10", "before_relaxation": {"source": "a calculated one from the Open Quantum Materials Database", "space_group": "P-3m1", "cell": {"a": 4.548, "c": 17.809}, "sites": [["Cs", "2d", "1/3", "2/3", 0.2513], ["Gd", "1a", 0, 0, 0], ["Er", "1b", 0, 0, 0.5], ["Te", "2d", "1/3", "2/3", 0.5939], ["Te", "2d", "1/3", "2/3", 0.903]]}}, "values": {"formation_energy_eV_per_atom": -1.645, "energy_above_hull_meV_per_atom": 0, "band_gap_eV": 1.59, "gap_is_direct": true, "least_direct_gap_eV": 1.59, "density_g_per_cm3": 5.9, "volume_Å3_per_atom": 38.7, "magnetic_order_without_the_4f_moments_of_Er": "antiferromagnetic", "kind_of_order_is_decided_in_this_method": true, "net_moment_without_the_4f_moments_of_Er_μB_per_formula_unit": 0.0, "dimensions_of_bonding": 3, "is_polar": false, "nearest_neighbours_Å": {"Er–Te": 3.08, "Gd–Te": 3.12, "Cs–Te": 3.76}, "neighbours": {"Cs": "6 Te (3 at 3.76 and 3 at 3.77 Å) [CsTe₆ trigonal prism]", "Gd": "6 Te at 3.12 Å [GdTe₆ octahedron]", "Er": "6 Te at 3.08 Å [ErTe₆ octahedron, angles 86 to 94°]", "Te1": "3 Er at 3.08 Å and 3 Cs at 3.77 Å", "Te2": "3 Gd at 3.12 Å and 3 Cs at 3.76 Å"}, "lowest_mixture_of_other_formulas": [{"formula": "CsErTe2", "space_group": "R-3m", "share_of_atoms": 0.5, "formation_energy_eV_per_atom": -1.641, "structure_is_by_analogy": true}, {"formula": "CsGdTe2", "space_group": "P6_3/mmc", "share_of_atoms": 0.5, "formation_energy_eV_per_atom": -1.647, "structure_is_by_analogy": true}], "energy_above_that_mixture_meV_per_atom": -1}, "notes_on_the_results": {"notes": ["Through its 6 Te, Gd shares edges with 6 Gd. Through its 6 Te, Er shares edges with 6 Er. That count leaves out Cs.", "The formation energy is relative to bcc Cs, ferromagnetic hcp Gd, hcp Er (taken without spin, though weak 5d moments would lower that metal by about 20 meV per atom in r²SCAN with 4f frozen) and trigonal Te.", "Its gap is called direct or indirect in the zone of the magnetic cell, which is twice as large as the crystal's primitive cell and folds its bands. The calculation leaves out spin–orbit coupling, which may narrow its gap. In our tests on 257 tellurides, it took 0.2 eV off the gap in the median, and up to 0.6.", "A further run with spin–orbit coupling gave no result, since in it the electrons did not reach self-consistency."], "on_the_method": {"known_error": "On compounds with a large volume per atom in our tests, it missed measured formation enthalpies by 0.06 eV per atom and volumes by 1.7% on average. Its competing phases and elements may have used any of our builds. Put on one zero, their energies agreed within 0.13 meV per atom in nine of ten, but about one magnetic run in fifty ended in another state."}}, "run_times": {"relaxation_and_ground_state": ["The learned potential PET-OMat, first guess at the structure, which DFT may not use (8 atoms): 15 s on 4 vCPUs (AMD EPYC).", "Our DFT code, r²SCAN+rVV10 single point, 5 runs (spin-polarised): from 7 s (8 atoms, 36 k-points, light settings) to 13 s (16 atoms, 25 k-points, light settings) on 4 vCPUs (AMD EPYC), summing to 45 s.", "Our DFT code, r²SCAN+rVV10 single point, 2 runs (16 atoms, spin-polarised, light settings): 6 s (18 k-points) and 6 s (36 k-points) on 16 vCPUs (AMD EPYC).", "Our DFT code, r²SCAN+rVV10 relaxation, 4 runs (spin-polarised): from 7 s (8 atoms, 36 k-points, 5 steps) to 31 s (16 atoms, 150 k-points, 2 steps) on 16 vCPUs (AMD EPYC), summing to 58 s.", "Our DFT code, r²SCAN+rVV10 single point with band energies, 2 runs (16 atoms, 150 k-points, spin-polarised): 32 s (bands at 44 k-points) and 33 s (bands at 27 k-points) on 16 vCPUs (AMD EPYC)."]}}